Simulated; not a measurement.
{"formula": "Ta2NiS5", "space_group": "Cmcm", "property": "relaxed structure and ground state", "method": {"name": "optB88-vdW", "program": "VASP 6.6.1", "in_general": "The crystal is relaxed with density functional theory in VASP, a plane-wave PAW code, using optB88-vdW, a nonlocal van der Waals functional, with spin. DFT starts from a learned potential's guess (PET-MAD or PET-OMat) where that lies near the starting structure, and from the starting structure too where the guess goes far. A few collinear magnetic orders are tried wherever a moment survives, and the relaxation keeps the starting symmetry unless such an order lowers it. All this is at 0 K, for perfectly ordered crystals, without zero-point energy, spin–orbit coupling or a Hubbard U. VASP gives the energies, forces and stresses, and our own optimiser moves the atoms and the cell, with the stress corrected for the finite cutoff."}, "values": {"volume_Å3_per_atom": 19.88, "density_g_per_cm3": 6.06, "formation_energy_eV_per_atom": -1.007, "band_gap_eV": 0.0, "magnetic_order": "none"}, "structure": {"cell": {"a": 3.427, "b": 12.217, "c": 15.196}, "sites": [["Ni", "4c", 0, 0.1992, 0.25], ["Ta", "8f", 0, 0.2783, 0.6091], ["S", "4c", 0, 0.8213, 0.25], ["S", "8f", 0, 0.0838, 0.1361], ["S", "8f", 0, 0.3518, 0.0493]], "relaxed_in": "optB88-vdW", "starting_structure": "a calculated one from the Materials Project", "before_relaxation": {"space_group": "Cmcm", "cell": {"a": 3.43, "b": 12.67, "c": 15.162}, "sites": [["Ni", "4c", 0, 0.1992, 0.25], ["Ta", "8f", 0, 0.2782, 0.609], ["S", "4c", 0, 0.8138, 0.25], ["S", "8f", 0, 0.0904, 0.1361], ["S", "8f", 0, 0.3467, 0.0501]]}}, "notes_on_the_results": {"notes": ["Relaxed Ta₂NiS₅: space group Cmcm, 16 atoms in the primitive cell, 19.88 Å³ per atom, 6.06 g/cm³", "Neighbours: Ni has 4 S (2 at 2.23 and 2 at 2.27 Å) and 4 Ta at 2.76 Å [NiS₄ tetrahedron, angles 98 to 114°]. Ta has 6 S at 2.44 to 2.57 Å and 2 Ni at 2.76 Å [TaS₆ octahedron, angles 83 to 101°]. S1 has 2 Ni at 2.27 Å and 2 Ta at 2.46 Å. S2 has 1 Ni at 2.23 Å and 2 Ta at 2.44 Å. S3 has 3 Ta (2 at 2.51 and 1 at 2.57 Å). The shortest Ni–Ni distance is 3.43 Å and Ta–Ta 3.43 Å.", "The strongest bonds, judged by their lengths, form layers, and the shortest contact between those is S–S at 3.56 Å.", "Formation energy: −1.007 eV per atom, from ferromagnetic fcc Ni (space group Fm-3m), bcc Ta (space group Im-3m) and orthorhombic S₈ (space group Fddd).", "Magnetism: no moments. No lower state came from starting with parallel or opposed spins.", "Band gap (optB88-vdW): none, as the valence and conduction bands overlap, by at least 0.03 eV. The density of states at the Fermi level, averaged over about 0.1 eV, is 0.16 per eV per atom."]}, "run_times": {"this_calculation": ["VASP, optB88-vdW single point, 9 runs (light settings): from 2.5 min (16 atoms, 24 k-points, spin-polarised) to 29 min (16 atoms, 96 k-points, spin-polarised) on 32 vCPUs, summing to 1.9 h.", "The learned potential PET-OMat, finite-difference Hessian to precondition DFT's relaxation, 3 runs (16 atoms): 8 to 12 s each on 4 vCPUs, summing to 29 s.", "VASP, optB88-vdW relaxation, 3 runs (16 atoms): from 46 min (80 k-points, 4 steps) to 75 min (54 k-points, 10 steps) on 32 vCPUs, summing to 2.9 h.", "VASP, optB88-vdW single point with band energies (16 atoms, 160 k-points, bands at 490 k-points): 40 min on 32 vCPUs (AMD EPYC).", "Together these used 178 vCPU-hours."]}}